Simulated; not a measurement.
{"formula": "KPt2S3", "space_group": "R-3m", "property": "point defect", "of": {"defect": "Br on S's site"}, "method": {"name": "r²SCAN supercell at one k-point, searched from several starting structures in PBEsol, corrected for its size, and set against HSE06's band edges", "program": "VASP 6.6.1, with our DFT code for the band edges and the permittivity, and pydefect 0.10.1 for the correction"}, "notes": ["Charges from +1 to −1 were calculated, in a supercell of 48 atoms whose images lie 10.4 Å apart. There, at one mean-value k-point, away from Γ, VASP relaxed ten defect structures with PBEsol, and then, with r²SCAN, the best at each charge that the defect held. A relaxation stops, often at its first step in the second functional, once it is predicted to gain under 4 meV more in the first or 8 meV in the second, and that gain is counted. One that runs out of steps may have up to 50 meV left. The size correction (after Kumagai and Oba) uses a static permittivity of 5.4 to 13.2 by axis.", "Br₂ is taken as no richer than at 1000 K and 1 bar, and all else is at 0 K.", "Only the nearest neighbours are listed, so longer bonds may be left out.", "The remaining notes are on the crystal's structure and ground state.", "The gap in r²SCAN is typically 20 to 30% too narrow, by our tests."], "values": {"host_band_gap_eV": 2.12, "stable_charges": [1, 0, -1], "transition_levels": [{"charges": "+1/0", "above_valence_band_eV": 1.2, "below_conduction_band_eV": 0.92}, {"charges": "0/-1", "above_valence_band_eV": 1.83, "below_conduction_band_eV": 0.29}], "formation_energy_with_fermi_level_at_valence_band_top_eV": {"+1": 1.14, "0": 2.34, "-1": 4.17}, "formation_energy_with_fermi_level_in_mid_gap_eV": 2.2, "growth_for_these_energies": {"favours_the_defect": "most", "chemical_potentials_from_elements_at_0_K_eV": {"Br": -1.55, "S": -0.26}, "in_equilibrium_with": ["solid KBr from the Materials Project", "solid PtS from the Materials Project"]}, "unpaired_electrons": {"+1": 0, "0": 1, "-1": 0}, "capture_of_a_carrier": {"charge_before": 0, "captures": "hole", "zero_phonon_line_eV": 1.2, "relaxation_energy_eV": 0.49, "mean_phonon_energy_meV": 23, "huang_rhys_factor": 21.7, "classical_barrier_to_nonradiative_capture_eV": 0.25, "emission_peak_if_radiative_eV": 0.71, "emission_width_at_300_K_eV": 0.39}}, "structure": {"cell": {"a": 7.087, "c": 19.208}, "sites": [["K", "6c", 0, 0, 0.194], ["Pt", "3a", 0, 0, 0], ["Pt", "9e", 0.5, 0, 0], ["S", "18h", 0.1704, 0.8296, 0.0613]], "relaxed_in": "r²SCAN", "starting_structure": "a measured one from the Crystallography Open Database"}, "ground_state": {"method": "r²SCAN", "program": "our DFT code", "energy_above_hull_meV_per_atom": 0, "magnetic_order": "none"}, "notes_on_the_results": {"notes": ["Aligned by the mean electrostatic potential, HSE06's valence-band top lies 0.47 eV below r²SCAN's, and its conduction-band bottom 0.25 eV above r²SCAN's, whose gap is 1.40 eV with the supercell's settings. These values leave out spin–orbit coupling, which narrows the ground state's gap by 0.10 eV. Unless it is said below, a deep level stays put while those edges move, so its depth changes by that edge's shift.", "At a charge of +1, it has 3 Pt at 2.52 to 2.65 Å, where S had 3 Pt at 2.34 to 2.40 Å, and lies 0.4 Å off the site. At a charge of 0, with one unpaired electron and 78% of the atoms' spin on one Pt and one S, it has 2 Pt at 2.53 Å, where S had 3 Pt at 2.34 to 2.40 Å (of which 1 Pt is now 3.10 Å away), and lies 0.7 Å off the site. At a charge of −1, it has 2 Pt at 2.54 Å, where S had 3 Pt at 2.34 to 2.40 Å (of which 1 Pt is now 3.22 Å away), and lies 0.9 Å off the site.", "At a charge of 0 the defect can capture a hole from the valence-band top, which frees 1.20 eV. The atoms then move, by 5.7 amu^½ Å in mass-weighted distance, and give 0.49 eV to phonons, so the emission peaks at 0.71 eV. Of that relaxation, 0.04 eV is the correction for the cell's size, mostly for the ions' polarisation beyond it. The motion and its forces are only those within the cell. By the forces that set off that motion, the phonons' mean energy is 23 meV, and so the Huang–Rhys factor is 22. That makes the band 0.25 eV wide at half its height in the cold, and 0.39 eV at 300 K. The two states' parabolas cross 0.25 eV up, which is the classical barrier to capture without light. Any error in HSE06's gap passes into these energies. Stiff modes rule the phonons' mean energy, so the Huang–Rhys factor is a lower bound. In our tests in GaN, this method's emission peaks were 0.15 to 0.9 eV too low."], "on_the_method": {"known_error": "Twenty donors' levels were 0.15 eV from measured ones on average, but the seven deeper than 0.1 eV were 0.4 off and the worst 1.4; formation energies were 0.5 eV off for Schottky and Frenkel pairs, nearly all in halides, and a like calculation of neutral oxygen vacancies was 0.8 eV off."}}, "run_times": {"this_property": ["Our DFT code, r²SCAN single point (12 atoms, 50 k-points): 4 s on 4 vCPUs (Intel Xeon 6975P-C).", "Our DFT code, HSE06 single point (12 atoms, 4×4×4 k-mesh): 22 s on 16 vCPUs (AMD EPYC).", "Our DFT code, r²SCAN single point with band energies (12 atoms, 4×4×4 k-mesh, bands at 4 k-points): 9 s on 4 vCPUs (Intel Xeon).", "Our DFT code, r²SCAN DFPT Γ-point phonons, permittivity and Born charges with their ground state (12 atoms, 108 k-points, further k-points of its own for the field's response): 56 s on 16 vCPUs (AMD EPYC).", "pydefect, finite-size charge corrections, 11 runs: 1 to 3 s each on 4 vCPUs (AMD EPYC), summing to 23 s.", "Its runs, timed or not, include those on the perfect crystal, and any on an element, but not those behind its hull of competing phases."]}}